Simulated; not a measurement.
{"formula": "Rb3Ca2Br6F", "space_group": "I4/mmm", "property": "relaxed structure and formation energy", "method": {"name": "r²SCAN+rVV10", "program": "dft"}, "notes": ["A learned potential took the relaxation's first steps, and DFT finished it. No distortion of lower symmetry was looked for, except any that an order of spins or orbitals brings, so the crystal may be unstable against one.", "The hull is built from a list of measured and predicted phases of these elements, in the same method. Most of those were relaxed by a learned potential and then loosely by DFT, which in a few left the potential's cell as it was.", "A label such as Rb1 counts that element's sites, in the structure's order.", "The formation energy is relative to bcc Rb, fcc Ca, solid Br₂ and F₂ molecules.", "Our list of phases has no other structure of this formula, so none was compared.", "The gap of a halide in r²SCAN+rVV10 is typically 25 to 35% too narrow, by our tests."], "values": {"formation_energy_eV_per_atom": -2.372, "energy_above_hull_meV_per_atom": 54, "cohesive_energy_eV_per_atom": 3.76, "band_gap_eV": 4.82, "gap_is_direct": false, "least_direct_gap_eV": 4.93, "density_g_per_cm3": 3.35, "volume_Å3_per_atom": 34.52, "magnetic_order": "none", "dimensions_of_bonding": 3, "is_polar": false, "nearest_neighbours_Å": {"Ca–F": 2.15, "Ca–Br": 2.84, "Rb–Br": 3.32}, "neighbours": {"Rb1": "8 Br at 3.56 Å [RbBr₈ cube]", "Rb2": "9 Br (1 at 3.32, 4 at 3.71 and 4 at 4.04 Å)", "Ca": "1 F at 2.15 Å and 5 Br (4 at 2.84 and 1 at 2.87 Å) [CaFBr₅ octahedron]", "Br1": "1 Ca at 2.87 Å and 5 Rb (1 at 3.32 and 4 at 4.04 Å)", "Br2": "2 Ca at 2.84 Å (180° apart) and 4 Rb (2 at 3.56 and 2 at 3.71 Å)", "F": "2 Ca at 2.15 Å (180° apart)"}, "lowest_mixture_of_other_formulas": [{"formula": "Rb4CaBr6", "space_group": "R-3c", "share_of_atoms": 0.611, "formation_energy_eV_per_atom": -2.101, "structure_is_from": "Alexandria"}, {"formula": "CaBrF", "space_group": "P4/nmm", "share_of_atoms": 0.25, "formation_energy_eV_per_atom": -3.335, "structure_is_by_analogy": true}, {"formula": "RbCaBr3", "space_group": "Cmcm", "share_of_atoms": 0.139, "formation_energy_eV_per_atom": -2.219, "structure_is_by_analogy": true}], "energy_above_that_mixture_meV_per_atom": 54}, "structure": {"cell": {"a": 5.67, "c": 25.769}, "sites": [["Rb", "2a", 0, 0, 0], ["Rb", "4e", 0, 0, 0.1767], ["Ca", "4e", 0, 0, 0.4167], ["Br", "4e", 0, 0, 0.3055], ["Br", "8g", 0, 0.5, 0.0836], ["F", "2b", 0, 0, 0.5]], "relaxed_in": "r²SCAN+rVV10", "before_relaxation": {"source": "a calculated one, made by putting other elements into a structure from the Materials Project or the Crystallography Open Database and relaxing it with the learned potential PET-OMat", "space_group": "I4/mmm", "cell": {"a": 5.79, "c": 26.32}, "sites": [["Rb", "2a", 0, 0, 0], ["Rb", "4e", 0, 0, 0.1787], ["Ca", "4e", 0, 0, 0.4174], ["Br", "4e", 0, 0, 0.3067], ["Br", "8g", 0, 0.5, 0.0845], ["F", "2b", 0, 0, 0.5]]}}, "notes_on_the_results": {"notes": ["Through its 5 Br and 1 F, Ca shares corners with 5 Ca (Ca–F/Br–Ca 180°). That count leaves out Rb.", "No moments survive from a start with parallel spins.", "The band gap is indirect, from the zone-boundary point k = (0.5, 0.5, 0) to Γ. The least direct gap lies at Γ. Here k is in the reciprocal axes of the conventional cell."], "on_the_method": {"known_error": "On compounds with a large volume per atom in our tests, it missed measured formation enthalpies by 0.06 eV per atom and volumes by 1.7% on average. Its competing phases and elements may have used any of our builds. Put on one zero, their energies agreed within 0.13 meV per atom in nine of ten, but about one magnetic run in fifty ended in another state."}}, "run_times": {"relaxation_and_ground_state": ["r²SCAN+rVV10 single point, 2 runs (12 atoms): 26 s (25 k-points, spin-polarised) and 26 s (100 k-points) on 4 vCPUs (Intel Xeon).", "r²SCAN+rVV10 relaxation (12 atoms, 25 k-points, 6 steps): 18 s on 4 vCPUs (Intel Xeon).", "r²SCAN+rVV10 single point with band energies (12 atoms, 25 k-points, bands at 30 k-points): 7 s on 16 vCPUs (Intel Xeon).", "r²SCAN+rVV10 single point with band energies (12 atoms, 25 k-points, bands at 7 k-points): 13 s on 4 vCPUs (Intel Xeon).", "Together these used 7.4 vCPU-minutes."]}}